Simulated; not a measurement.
{"formula": "HgCdTe2", "space_group": "P-4m2", "property": "point defect", "of": {"defect": "N on Te's site"}, "method": {"name": "HSE06 supercell at one k-point, with the atoms held where r²SCAN+rVV10 left them after a search in PBEsol, and corrected for its size", "program": "VASP 6.6.1, with our DFT code for the band gap and the permittivities, and pydefect 0.10.1 for the correction", "known_error": "Only two deep acceptors' levels were checked, which were 0.06 and 0.13 eV deeper than measured."}, "notes": ["Only the nearest neighbours are listed, so longer bonds may be left out.", "The remaining notes are on the crystal's structure and ground state.", "The ground state's two gaps alone don't show whether spin–orbit coupling has inverted the bands.", "With spin–orbit coupling a gap in r²SCAN+rVV10 is usually too narrow, unless the bands are inverted, so it needn't be nearer the real one than the gap without."], "caution": "Some of these results are doubtful; see the notes after them.", "values": {"host_band_gap_eV": 0.72, "stable_charges": [1, -1], "further_charges_may_be_stable": true, "transition_levels": [{"charges": "+1/-1", "above_valence_band_eV": 0.05, "below_conduction_band_eV": 0.67}]}, "structure": {"cell": {"a": 4.615, "c": 6.511}, "sites": [["Hg", "1a", 0, 0, 0], ["Cd", "1c", 0.5, 0.5, 0.5], ["Te", "2g", 0, 0.5, 0.2511]], "relaxed_in": "r²SCAN+rVV10", "starting_structure": "an ordered model of a disordered alloy, made by putting other elements into a structure from the Materials Project or the Crystallography Open Database and relaxing it with the learned potential PET-OMat"}, "ground_state": {"method": "r²SCAN+rVV10", "program": "our DFT code", "energy_above_hull_meV_per_atom": 5, "magnetic_order": "none"}, "notes_on_the_results": {"notes": ["Charges from +1 to −1 were calculated, in a supercell of 48 atoms whose images lie 12.2 Å apart. There, at one mean-value k-point, away from Γ, VASP relaxed eight defect structures with PBEsol, and then, with r²SCAN+rVV10, the best at each charge that the defect held. A relaxation stops, often at its first step in the second functional, once it is predicted to gain under 4 meV more in the first or 8 meV in the second, and that gain is counted. One that runs out of steps may have up to 50 meV left. The size correction (after Kumagai and Oba) uses a static permittivity of 15.3 to 17.5 by axis. Across a direct gap of only 0.34 eV that permittivity may be too large, and so the correction too small.", "VASP then ran HSE06 on three of the defect's structures and on the perfect cell, with the atoms held. Those are the states that were stable in r²SCAN or might become so, and the hybrid hasn't tested any other charge. The valence-band top is the perfect cell's highest level, moved by r²SCAN's step from its k-point to the true top, and the gap of 0.7 eV is HSE06's by our DFT code. These values leave out spin–orbit coupling, which narrows the ground state's gap by 0.24 eV.", "As the Fermi level rises through the gap, the defect's charge goes from +1 to −1. (+1/−1) lies 0.05 eV above the valence-band top and 0.67 eV below the conduction-band bottom. It takes more than one electron at once, but there the charge 0 lies 0.03 eV higher by a hydrogen-like estimate, so near that a negative U isn't shown.", "Counting from the valence-band top, the study from r²SCAN+rVV10's energies, in the same gap, has (0/−1) shallow, about 0.017 eV from the valence-band top by a hydrogen-like model.", "At a charge of −1, it has 2 Cd at 2.21 Å and 2 Hg at 2.21 Å, where Te had 2 Cd at 2.82 Å and 2 Hg at 2.83 Å. At a charge of +1, it has 1 Te at 2.14 Å, 2 Cd at 2.25 Å and 1 Hg at 2.27 Å, where Te had 2 Cd at 2.82 Å and 2 Hg at 2.83 Å, and lies 1.4 Å off the site, and one Te atom has moved 1.2 Å towards the defect's site.", "In HSE06 some of the charge is in a band at a charge of 0, so that state is left out.", "A charge of 0 came out stable in r²SCAN, and here its energy is only an estimate, so the level that skips it may be false.", "The level (+1/−1) lies so near the valence-band top that the charge +1 may not be stable.", "Another form of this crystal is 1 meV per atom lower, so this one may be unstable to a distortion that this supercell can't hold.", "The remaining notes are on the crystal's structure and ground state.", "In r²SCAN+rVV10, a gap as narrow as this crystal's is often half the real one, or less."]}, "run_times": {"this_property": ["Our DFT code, r²SCAN single point, 2 runs (4 atoms): 6 s (64 k-points) and 9 s (256 k-points) on 4 vCPUs (AMD EPYC).", "Our DFT code, r²SCAN single point with band energies, 4 runs (4 atoms): from 7 s (150 k-points, bands at 3 k-points) to 12 s (150 k-points, bands at 90 k-points) on 4 vCPUs (AMD EPYC), summing to 34 s.", "Our DFT code, HSE06 single point (4 atoms, 108 k-points): 16 s on 16 vCPUs (AMD EPYC).", "Our DFT code, r²SCAN DFPT Γ-point phonons, permittivity and Born charges with their ground state (4 atoms, 256 k-points, 1,372-point k-mesh for the density and further k-points of its own for the field's response): 25 s on 16 vCPUs (AMD EPYC).", "pydefect, finite-size charge corrections, 9 runs: 2 to 3 s each on 4 vCPUs (AMD EPYC), summing to 21 s.", "Its runs, timed or not, include those on the perfect crystal, and the semilocal search for the defect's structures."]}}